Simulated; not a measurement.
{"formula": "In2AsP", "space_group": "I-42d", "property": "Seebeck coefficient against doping and temperature", "of": {"carriers": "electrons"}, "method": {"name": "Boltzmann equation at a constant relaxation time, on HSE06's bands with spin–orbit coupling, as our own script fitted them to its levels and r²SCAN's", "program": "The DFT code and BoltzTraP2 26.3.1", "known_error": "In our tests on 16 doped crystals with gaps under 1 eV in r²SCAN, it missed 66 measured coefficients by 20 μV/K in the median, and nine in ten by under 70."}, "notes": ["BoltzTraP2 interpolated the bands from 170 k-points that symmetry leaves distinct, and misses further points near the edges by about 2 meV.", "Each mass is that of one parabolic band with as many electrons and the same conductivity or Seebeck coefficient.", "The values without an axis are for grains of all orientations side by side.", "While one sign of carrier conducts, the coefficient depends on how the relaxation time changes with energy, and not on its length. The second set of values has scattering in proportion to the density of states, which in doped crystals missed measurements by more, nearly always falling short, and sometimes had the wrong sign.", "The highest power factor is sought among the dopings of 10¹⁷ to 10²¹ per cm³ that give the coefficient the carriers' own sign, and leave the Fermi level within 0.5 eV of the gap.", "Doping only moves the Fermi level in the static crystal's bands, which is crude at 10²¹ per cm³. Phonon drag and polarons are left out, and whether the crystal can be so doped or so heated isn't calculated."], "caution": "Some of these results are doubtful; see the notes after them.", "structure": {"cell": {"a": 5.984, "c": 11.958}, "sites": [["In", "8d", 0.2606, 0.25, 0.125], ["As", "4a", 0, 0, 0], ["P", "4b", 0, 0, 0.5]], "relaxed_in": "r²SCAN+rVV10", "starting_structure": "a calculated one from the Alexandria database"}, "values": {"net_doping_per_cm3": [1e+18, 1e+19, 1e+20, 1e+21], "seebeck_coefficient_microvolt_per_K": {"300 K": [-148, -45, null, null], "600 K": [-234, -89, null, null], "900 K": [-291, -128, null, null]}, "seebeck_coefficient_with_scattering_by_density_of_states_microvolt_per_K": {"300 K": [-100, -15, null, null], "600 K": [-172, -37, null, null], "900 K": [-222, -63, null, null]}, "seebeck_coefficient_by_axis_microvolt_per_K": {"a": {"300 K": [-148, -45, null, null], "600 K": [-234, -89, null, null], "900 K": [-291, -128, null, null]}, "c": {"300 K": [-148, -45, null, null], "600 K": [-234, -89, null, null], "900 K": [-291, -128, null, null]}}, "conductivity_over_relaxation_time_1e18_per_ohm_m_s": {"300 K": [0.42, 3.1, null, null], "600 K": [0.37, 3.0, null, null], "900 K": [0.33, 2.8, null, null]}, "conductivity_over_relaxation_time_by_axis_1e18_per_ohm_m_s": {"a": {"300 K": [0.42, 3.1, null, null], "600 K": [0.37, 3.0, null, null], "900 K": [0.33, 2.8, null, null]}, "c": {"300 K": [0.42, 3.2, null, null], "600 K": [0.37, 3.0, null, null], "900 K": [0.34, 2.8, null, null]}}, "undoped_seebeck_coefficient_microvolt_per_K": {"600 K": -552, "900 K": -350}, "undoped_seebeck_coefficient_with_scattering_by_density_of_states_microvolt_per_K": {"600 K": -717, "900 K": -465}, "undoped_seebeck_coefficient_by_axis_microvolt_per_K": {"a": {"600 K": -553, "900 K": -350}, "c": {"600 K": -551, "900 K": -349}}, "undoped_conductivity_over_relaxation_time_1e18_per_ohm_m_s": {"600 K": 0.00065, "900 K": 0.021}, "undoped_conductivity_over_relaxation_time_by_axis_1e18_per_ohm_m_s": {"a": {"600 K": 0.00065, "900 K": 0.021}, "c": {"600 K": 0.00065, "900 K": 0.021}}, "undoped_carriers_of_each_sign_per_cm3": {"600 K": 1500000000000000.0, "900 K": 5.3e+16}, "fermi_level_above_the_conduction_band_bottom_eV": {"300 K": [0.05, 0.23, null, null], "600 K": [0.01, 0.22, null, null], "900 K": [-0.06, 0.19, null, null]}, "conductivity_mass_in_electron_masses": {"300 K": [0.068, 0.09, null, null], "600 K": [0.075, 0.094, null, null], "900 K": [0.084, 0.1, null, null]}, "seebeck_mass_in_electron_masses": {"300 K": [0.06, 0.071, null, null], "600 K": [0.064, 0.073, null, null], "900 K": [0.068, 0.076, null, null]}, "highest_power_factor_over_relaxation_time_1e10_W_per_m_K2_s": {"300 K": 0.92, "600 K": 2.5, "900 K": 4.6}, "doping_at_that_power_factor_per_cm3": {"300 K": 1e+18, "600 K": 4e+18, "900 K": 9e+18}, "seebeck_coefficient_at_that_power_factor_microvolt_per_K": {"300 K": -138, "600 K": -134, "900 K": -132}, "gap_of_these_bands_eV": 0.88}, "ground_state": {"method": "r²SCAN+rVV10", "program": "dft", "energy_above_hull_meV_per_atom": 2, "magnetic_order": "none"}, "notes_on_the_results": {"notes": ["The bands are r²SCAN's, corrected by a fit to HSE06's own levels at 52 k-points. Near the edges the fit misses a point that is left out of it by about 1 meV, on average.", "The bands have a gap of 0.88 eV, against a gap of 0.55 eV in r²SCAN with spin–orbit coupling. HSE06 was made self-consistent on a thin k-mesh, which can widen a narrow gap by about 0.05 eV.", "Within 0.3 eV of their bottom, the conduction bands have minima at Γ (one valley).", "The undoped values hang on the gap, and the coefficient above all on the assumption that electrons and holes have the same relaxation time. At 600 and 900 K they hold only for a perfect crystal, since a real one's defects can outnumber so few carriers. At 300 K the gap is too wide for the sums to give them.", "A null Seebeck coefficient at one doping is where the Fermi level would lie over 0.5 eV beyond the gap, which wasn't calculated.", "The remaining notes are on the crystal's structure and ground state.", "At its size, the gap in r²SCAN+rVV10 is typically 20 to 40% too narrow, by our tests, and can be under half the real one."]}, "run_times": {"this_property": ["r²SCAN single point, 2 runs (8 atoms): 8 s (75 k-points) and 11 s (200 k-points) on 4 vCPUs (AMD EPYC).", "r²SCAN single point with band energies, 2 runs (8 atoms, 147 k-points): 8 s (bands at 3 k-points) and 22 s (bands at 70 k-points) on 4 vCPUs (AMD EPYC).", "r²SCAN+SOC single point with band energies, 5 runs (8 atoms, 5×5×5 k-mesh): from 8 s (bands at 5 k-points) to 25 s (bands at 86 k-points) on 16 vCPUs (AMD EPYC), summing to 88 s.", "Gaussian-process model of a hybrid's correction to the bands, 3 runs: 1 s each on 4 vCPUs (AMD EPYC), summing to 3 s.", "HSE06+SOC single point with band energies, 2 runs (8 atoms, 16 k-points, light settings): 3.3 min (bands at 20 k-points) and 4.9 min (bands at 27 k-points) on 16 vCPUs (AMD EPYC).", "BoltzTraP2, band interpolation and Boltzmann transport (8 atoms, 10 bands, 170 irreducible k-points): 7 s on 4 vCPUs (AMD EPYC).", "BoltzTraP2, band interpolation and search for valleys (8 atoms, 10 bands, 170 irreducible k-points): 8 s on 4 vCPUs (AMD EPYC).", "Together these used 2.7 vCPU-hours."]}}